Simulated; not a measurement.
{"formula": "MoO2IBr", "space_group": "Cc", "property": "spin–orbit splittings at the band edges", "method": {"name": "r²SCAN with spin–orbit coupling", "program": "dft", "known_error": "In our tests on 11 semiconductors with no atom heavier than tellurium, r²SCAN's split-off energies were typically 5% under the measured ones (in Carrier and Wei, arXiv:cond-mat/0403409), while its gaps are usually too narrow, and its spin splittings have had only one test against measurement (Sakano et al., arXiv:1205.3005)."}, "notes": ["The bands, and so the gap, were made self-consistent with spin–orbit coupling, with no atom moved.", "Coordinates of k are in the reciprocal axes of the conventional cell.", "The remaining notes are on the crystal's structure and ground state.", "With spin–orbit coupling a gap in r²SCAN+rVV10 is usually too narrow, so it needn't be nearer the real one than the gap without."], "caution": "The crystal's structure or ground state is in some doubt; see the notes after the results.", "structure": {"cell": {"a": 16.358, "b": 4.004, "c": 7.36, "beta": 102.98}, "sites": [["Mo", "4a", 0, 0.0895, 0], ["O", "4a", 0.0011, 0.4846, 0.5005], ["O", "4a", 0.0008, 0.0001, 0.2503], ["I", "4a", 0.1681, -0.0049, 0.5838], ["Br", "4a", 0.3461, 0.4982, 0.923]], "relaxed_in": "r²SCAN+rVV10", "starting_structure": "a calculated one from the Open Quantum Materials Database"}, "values": {"r²SCAN_gap_without_the_coupling_eV": 0.57, "r²SCAN_gap_with_the_coupling_eV": 0.47, "valence_top_at": "near k = (0.03, 0, −0.01)", "conduction_bottom_at": "near k = (0.12, 0.01, −0.22)", "valence_spin_splitting_meV": 4, "valence_spin_splitting_coefficient_α_eV_Å": 0.18, "conduction_spin_splitting_meV": 42}, "ground_state": {"method": "r²SCAN+rVV10", "program": "dft", "energy_above_hull_meV_per_atom": 23, "magnetic_order": "none"}, "notes_on_the_results": {"notes": ["Without the coupling, neither edge is a threefold level that lies clear of the other bands, so no split-off energy is given.", "Spins at the valence edge: the band's two branches lie 4.1 meV apart. The edge lies 0.014 Å⁻¹ from Γ, where time reversal makes them meet, and under 1 meV higher than the band there. Near Γ they part by 2αk, with a linear coefficient α of 0.18 eV Å along [0 0 1] and next to nothing across it. The spins keep mostly to one axis, along [0 1 0]. Their component along it makes up 100% of their squared length, with each direction of k weighted by its splitting squared. Rashba's pattern makes up 46% of the spins' squared length, with the same weights.", "Spins at the conduction edge: the band's two branches lie 42 meV apart. The edge lies 0.185 Å⁻¹ from Γ, where time reversal makes them meet, and 94 meV lower than the band there. That is more than the splitting, so the edge has been moved by something else, and no linear coefficient describes it. Close to Γ the band's branches part by 2αk, with α of 0.07 eV Å roughly across [1 0 0] and next to nothing along it, which doesn't count as the edge's.", "The remaining notes are on the crystal's structure and ground state.", "At its size, the gap in r²SCAN+rVV10 is typically 20 to 40% too narrow, by our tests, and can be under half the real one."]}, "run_times": {"this_property": ["r²SCAN single point, 2 runs (10 atoms): 10 s (36 k-points) and 49 s (200 k-points) on 4 vCPUs (Intel Xeon).", "r²SCAN single point with band energies (10 atoms, 120 k-points, bands at 198 k-points): 38 s on 16 vCPUs (Intel Xeon).", "r²SCAN single point with band energies, 2 runs (10 atoms, 120 k-points): 27 s (bands at 41 k-points) and 40 s (bands at 11 k-points) on 4 vCPUs (Intel Xeon).", "r²SCAN+SOC single point with band energies (10 atoms, 80 k-points, with a search for the band edges over many further k-points): 21 s on 16 vCPUs (AMD EPYC).", "Together these used 24 vCPU-minutes."]}}